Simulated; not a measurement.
{"formula": "InI", "space_group": "Cmcm", "property": "relaxed structure and ground state", "method": {"name": "RPBE", "program": "dft", "in_general": "The crystal is relaxed with density functional theory in a plane-wave PAW code, using RPBE, a GGA functional, with spin. DFT starts from a learned potential's guess (PET-MAD or PET-OMat) where that lies near the starting structure, and from the starting structure too where the guess goes far. A few collinear magnetic orders are tried wherever a moment survives, and the relaxation keeps the starting symmetry unless such an order lowers it. All this is at 0 K, for perfectly ordered crystals, without zero-point energy, spin–orbit coupling, a Hubbard U or long-range dispersion forces.", "caveats": ["Spin–orbit coupling, which is left out, may narrow this gap. In our tests on 207 iodides, pooled over methods from PBE and r²SCAN to hybrids and G₀W₀, it took 0.2 eV off the gap in the median, and up to 0.5."]}, "values": {"volume_Å3_per_atom": 58.63, "density_g_per_cm3": 3.42, "formation_energy_eV_per_atom": -0.523, "band_gap_eV": 2.33, "least_direct_gap_eV": 2.33, "magnetic_order": "none"}, "structure": {"cell": {"a": 5.125, "b": 17.747, "c": 5.157}, "sites": [["In", "4c", 0, 0.1544, 0.25], ["I", "4c", 0, 0.3396, 0.25]], "relaxed_in": "RPBE", "starting_structure": "a measured one from the Crystallography Open Database", "before_relaxation": {"space_group": "Cmcm", "cell": {"a": 4.763, "b": 12.781, "c": 4.909}, "sites": [["In", "4c", 0, 0.1014, 0.25], ["I", "4c", 0, 0.3557, 0.25]]}}, "measured": ["Measured at an unlisted temperature: a = 4.763 Å, b = 12.781 Å and c = 4.909 Å (Meyer and Staffel, Zeitschrift für anorganische und allgemeine Chemie 574, 114, 1989; COD 1541230). The relaxed volume is 57.0% larger. In the measured cell, the relaxed fractional coordinates put every atom within 0.68 Å of its measured place."], "notes_on_the_results": {"notes": ["Relaxed InI: space group Cmcm, 4 atoms in the primitive cell, 58.63 Å³ per atom, 3.42 g/cm³", "Neighbours: In has 5 I (1 at 3.29 and 4 at 3.64 Å) [InI₅ square pyramid]. I has 5 In (1 at 3.29 and 4 at 3.64 Å).", "The strongest bonds, judged by their lengths, form layers, and the shortest contact between those is In–In at 6.06 Å.", "DFT ends in this structure from a learned potential's guess, which lay near the starting structure.", "Formation energy: −0.523 eV per atom, from tetragonal In (space group I4/mmm) and solid I₂ (space group Cmce).", "Magnetism: no moments survive from a start with parallel spins.", "Band gap (RPBE): 2.33 eV, direct, at a point near k = (0, 1, 0.47). The conduction bands are as low at a point near k = (0.47, 0, 0), to within 0.01 eV. Spin–orbit coupling, which is left out, may narrow this gap. In our tests on 207 iodides, pooled over methods from PBE and r²SCAN to hybrids and G₀W₀, it took 0.2 eV off the gap in the median, and up to 0.5. Here k is in the reciprocal axes of the conventional cell."]}, "run_times": {"this_calculation": ["RPBE single point (4 atoms, 75 k-points, spin-polarised): 18 s on 4 vCPUs (Intel Xeon).", "RPBE relaxation, 3 runs (4 atoms): from 32 s (48 k-points, 6 steps) to 56 s (75 k-points, 25 steps) on 4 vCPUs (Intel Xeon), summing to 2.0 min.", "RPBE single point with band energies, 5 runs (4 atoms, 48 k-points): from 7 s (bands at 7 k-points) to 13 s (bands at 33 k-points) on 4 vCPUs (Intel Xeon), summing to 51 s.", "Together these used 13 vCPU-minutes."]}}